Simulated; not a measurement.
{"formula": "Nb4MnRu3", "space_group": "P4/mmm", "property": "magnetic ground state among collinear orders", "method": {"name": "r²SCAN", "program": "dft", "known_error": "On metals with no moment on V to Ni or in an f shell in our tests, it told rightly whether a magnet has a net moment or is an antiferromagnet in 4 of 7, gave moments to 7 of 18 that have no magnetic order, and made weak magnets' moments several times too large. Its competing phases and elements may have used any of our builds. Put on one zero, their energies agreed within 0.13 meV per atom in nine of ten, but about one magnetic run in fifty ended in another state."}, "notes": ["The moments are spins alone, and a site's is that within a sphere whose radius is about 0.4 of its atom's shortest bond.", "A label such as Nb2 counts that element's sites, in the structure's order.", "r²SCAN can give a metal moments that are too large, or that the real one lacks, and can choose the wrong order."], "caution": "Some of these results are doubtful; see the notes after them.", "structure": {"cell": {"a": 3.067, "c": 13.104}, "sites": [["Nb", "2g", 0, 0, 0.1156], ["Nb", "2g", 0, 0, 0.3714], ["Mn", "1c", 0.5, 0.5, 0], ["Ru", "1d", 0.5, 0.5, 0.5], ["Ru", "2h", 0.5, 0.5, 0.238]], "relaxed_in": "r²SCAN", "starting_structure": "a calculated one from the Alexandria database"}, "values": {"magnetic_order": "antiferromagnetic", "kind_of_order_is_decided_in_this_method": true, "net_moment_μB_per_formula_unit": 0.0, "site_moments_μB": {"Nb2": [0.06, -0.06], "Ru1": [0.41, -0.41], "Ru2": [0.14, -0.14]}, "list_of_orders": [{"order": "the ground state's order", "energy_meV_per_magnetic_atom": -7.8}, {"order": "parallel spins", "energy_meV_per_magnetic_atom": 0}, {"order": "spins opposed in half of the Mn–Mn pairs at 3.07 Å and half of the Ru1–Ru1 pairs at 3.07 Å (0.2 μB on Mn)", "energy_meV_per_magnetic_atom": 11.4}]}, "ground_state": {"method": "r²SCAN", "program": "dft", "energy_above_hull_meV_per_atom": 105}, "notes_on_the_results": {"notes": ["By their coarse meshes of k-points, the list's energies can be several meV off.", "Spins are parallel out to 13.01 Å, and opposed in all of the Ru1–Ru1 pairs at 13.10 Å and in all at 13.46 Å. The spins form alternating (001) layers, 13.1 Å apart.", "This is the lowest state found from 21 collinear starts. The list's distances and energies, per magnetic atom, are from rougher runs with fewer k-points, on the structure relaxed from parallel spins. With the two compared states relaxed and with the full k-points, this state lies 8.3 meV per magnetic atom below parallel spins. The list leaves out further states, from +14.0 up. The atoms that count as magnetic here are 1/3 of the Ru.", "The ground state leaves out spin–orbit coupling, which is strong on Ru, and can change or remove the moments, and with them the order and any gap."]}}